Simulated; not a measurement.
{"formula": "K3Y3USe8", "space_group": "R-3m", "property": "band gap", "method": {"name": "HSE06, without phonons or spin–orbit coupling", "program": "dft", "known_error": "We have no test on such magnets, and in our tests on four magnetic dioxides of actinides HSE06 missed the measured gap by 0.3 eV on average."}, "notes": ["Whether the gap is direct is judged in the zone of the magnetic cell, which is twice as large as the crystal's primitive cell and folds its bands.", "Spin–orbit coupling, which is left out, splits a partly filled f shell, and may change this gap markedly.", "The remaining notes are on the crystal's structure and ground state.", "A partly filled 5f shell has several states in r²SCAN, and a calculation can end in one that is up to 0.1 eV per atom above the lowest, with another gap and another ranking of the magnetic orders.", "The ground state's moments on uranium are the spins alone, without the orbital moments that spin–orbit coupling brings. The real moments on uranium, and their order, may be quite different, or they may vanish.", "r²SCAN puts the filled 5f levels of uranium too high and the empty ones too low, so the real gap may be much wider than r²SCAN's.", "r²SCAN+rVV10 can choose the wrong magnetic order, or give one to a crystal that really has none."], "caution": "The crystal's structure or ground state is in some doubt; see the notes after the results.", "structure": {"cell": {"a": 8.32, "c": 22.881}, "sites": [["K", "9d", 0.5, 0, 0.5], ["Y", "9e", 0.5, 0, 0], ["U", "3a", 0, 0, 0], ["Se", "6c", 0, 0, 0.2643], ["Se", "18h", 0.166, 0.834, 0.0682]], "relaxed_in": "r²SCAN+rVV10", "starting_structure": "a calculated one from the Alexandria database"}, "values": {"band_gap_eV": 2.55, "gap_type": "indirect", "least_direct_gap_eV": 2.62, "band_gap_with_spin_orbit_eV": null}, "ground_state": {"method": "r²SCAN+rVV10", "program": "dft", "energy_above_hull_meV_per_atom": 9, "band_gap_eV": 0.92, "band_gap_with_spin_orbit_eV": 0.79, "magnetic_order": "antiferromagnetic"}, "notes_on_the_results": {"notes": ["HSE06 with spin–orbit coupling isn't set up here for magnets. The change that the coupling makes in r²SCAN+rVV10 would leave a gap of 2.42 eV, but what it does to this partly filled shell there needn't hold in HSE06.", "The remaining notes are on the crystal's structure and ground state.", "A distortion to a lower symmetry strains the crystal by up to 0.2%, which is averaged out in the structure that is given.", "The ground state's band edges weren't searched for again with spin–orbit coupling, so its gap with that may be too wide."]}, "run_times": {"this_property": ["HSE06 single point with band energies, with its SCF unconverged, 2 runs (30 atoms, 4 k-points, bands at 4 k-points, spin-polarised): 5.4 to 8.3 min each on 32 vCPUs (Intel Xeon).", "PBEsol+U single point, 2 runs (30 atoms, 4 k-points, spin-polarised): 57 s to 16 min each on 4 vCPUs (Intel Xeon).", "PBEsol+U search for the lowest filling of the orbitals (30 atoms, 4 k-points, spin-polarised, light settings): 11 min on 4 vCPUs (Intel Xeon).", "HSE06 single point with band energies (30 atoms, 4 k-points, bands at 4 k-points, spin-polarised): 64 min on 32 vCPUs (Intel Xeon).", "Together these used 43 vCPU-hours."]}}